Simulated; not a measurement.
{"formula": "U3Cu3Sn4", "space_group": "I-43d", "property": "a calculation that gave no result", "of": {"calculation": "small strains"}, "method": {"name": "small strains, for the crystal as relaxed in r²SCAN", "program": "The DFT code for the ground state"}, "notes": ["The remaining notes are on the crystal's structure and ground state.", "A partly filled 5f shell has several states in r²SCAN, and a calculation can end in one that is up to 0.1 eV per atom above the lowest, with another gap and another ranking of the magnetic orders. In our tests, r²SCAN's volumes for metals with moments on uranium ran from 4% too small to 7% too large.", "DFT can miss strong correlation in the 5f bands of uranium, so the real states at the Fermi level may be quite different.", "r²SCAN can give a metal moments that are too large, or that the real one lacks, and can choose the wrong order."], "caution": "The crystal's structure or ground state is in some doubt; see the notes after the results.", "structure": {"cell": {"a": 9.615}, "sites": [["U", "12a", 0.375, 0, 0.25], ["Cu", "12b", 0.875, 0, 0.25], ["Sn", "16c", 0.0812, 0.0812, 0.0812]], "relaxed_in": "r²SCAN", "starting_structure": "a calculated one from the Materials Project"}, "ground_state": {"method": "r²SCAN", "program": "dft", "energy_above_hull_meV_per_atom": 0, "magnetic_order": "antiferromagnetic"}, "notes_on_the_results": {"notes": ["A strained cell's electrons did not reach self-consistency.", "The remaining notes are on the crystal's structure and ground state.", "The ground state's moments on uranium are the spins alone, without the orbital moments that spin–orbit coupling brings. The real moments on uranium, and their order, may be quite different, and in many such metals they vanish.", "In its magnetic order, a distortion strains the crystal by up to 0.9% and shifts atoms by up to 0.03 Å, which is averaged out in the structure that is given."]}, "run_times": {"this_calculation": ["r²SCAN relaxation in a fixed cell for the elastic constants, with its SCF unconverged, 5 runs (20 atoms, 7×7×7 k-mesh, spin-polarised): 57 min to 2.4 h each on 16 vCPUs (AMD EPYC), summing to 8.8 h."]}}